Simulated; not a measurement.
{"formula": "ZnVAsO6", "space_group": "P-31c", "property": "orbital make-up of the electronic states", "method": {"name": "r²SCAN, with Löwdin's projections of the states", "program": "our DFT code", "known_error": "In our tests on 61 crystals, our DFT code and VASP agreed within 0.05 eV on a centre and 1 point on a share nine times in ten, but another choice of orbitals often changes a share by 10 to 60% of itself, and typically moves a centre by 0.1 eV, or by 0.3 for an early metal's d and 0.7 for a metal's p."}, "notes": ["Our DFT code projects the states on free atoms' orbitals, made orthogonal by Löwdin's method, and our own script averages over energy, so counts and shares are approximate.", "A shell's centre is the mean energy of the middle 80% of its filled states, over all its element's atoms, and its marks are the means around their 10% and 90% points. Its count includes its share of the bonds, so a formally empty shell has one too.", "What a shell has below the lowest energy that is counted, as in the 2s bands of N, O and F, is left out, so its count can be short.", "In our tests against measurement (in arXiv:1505.05245 and arXiv:2007.11150), r²SCAN put the d states of Zn and Cd 1.6 to 3.2 eV too high.", "Energies are from the valence-band top, and states are counted down to −12 eV, or −17 for Zn 3d and As 4s. A shell may have gaps between its marks, so its centre is a mean and needn't be a level. Weight in a distant band can pull a mark far out, and the centre too.", "The shares of the highest filled and the lowest empty state are means over any states that are degenerate with them. Those within 0.3 eV can differ, since a flatter band nearby can outweigh that state.", "The rest of the states lies in shells that aren't named, such as most elements' outer s, or in no orbital, as between the atoms. Most metals' empty p shells aren't projected on, so their neighbours' counts and shares take in part of that weight.", "The remaining notes are on the crystal's structure and ground state.", "The gap in r²SCAN is typically 20 to 30% too narrow, by our tests."], "structure": {"cell": {"a": 4.841, "c": 8.911}, "sites": [["Zn", "2b", 0, 0, 0], ["V", "2c", "1/3", "2/3", 0.25], ["As", "2d", "2/3", "1/3", 0.25], ["O", "12i", 0.0069, 0.3661, 0.6368]], "relaxed_in": "r²SCAN", "starting_structure": "a calculated one from the Alexandria database"}, "values": {"filled_shells": {"Zn 3d": {"electrons_per_atom": 9.9, "centre_eV": -4.08, "lower_mark_eV": -5.1, "upper_mark_eV": -2.3}, "V 3d": {"electrons_per_atom": 2.8, "centre_eV": -3.48, "lower_mark_eV": -6.0, "upper_mark_eV": -1.3}, "As 4s": {"electrons_per_atom": 0.6, "centre_eV": -9.16, "lower_mark_eV": -9.5, "upper_mark_eV": -6.3}, "As 4p": {"electrons_per_atom": 1.1, "centre_eV": -5.53, "lower_mark_eV": -6.3, "upper_mark_eV": -3.0}, "O 2p": {"electrons_per_atom": 4.9, "centre_eV": -2.72, "lower_mark_eV": -6.0, "upper_mark_eV": -0.5}}, "shares_within_0.3_eV_of_the_valence_band_top_percent": {"O 2p": 94, "Zn 3d": 3, "V 3d": 1, "the rest": 1}, "shares_within_0.3_eV_of_the_conduction_band_bottom_percent": {"V 3d": 73, "O 2p": 18, "As 4s": 5, "As 4p": 1, "the rest": 4}, "shares_of_the_highest_filled_state_percent": {"O 2p": 95, "Zn 3d": 4, "the rest": 1}, "shares_of_the_lowest_empty_state_percent": {"V 3d": 73, "O 2p": 14, "As 4s": 7, "the rest": 6}}, "ground_state": {"method": "r²SCAN", "program": "our DFT code", "energy_above_hull_meV_per_atom": 81, "magnetic_order": "none"}, "run_times": {"this_property": ["Our DFT code, r²SCAN single point with density of states (18 atoms, 108 k-points, 1,183-point k-mesh for the density of states): 15 s on 16 vCPUs (AMD EPYC)."]}}